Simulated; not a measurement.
{"formula": "CaHfPt2As2", "space_group": "P6_3/mmc", "property": "band gap", "method": {"name": "HSE06, without phonons or spin–orbit coupling, but for the values that name the coupling", "program": "dft", "known_error": "In our tests HSE06 closed several narrow gaps, of up to 0.3 eV, and an optical one of 0.75 eV. A zero can also be false where the real crystal has a lower symmetry."}, "structure": {"cell": {"a": 4.193, "c": 15.468}, "sites": [["Ca", "2a", 0, 0, 0], ["Hf", "2b", 0, 0, 0.25], ["Pt", "4f", "1/3", "2/3", 0.1562], ["As", "4f", "1/3", "2/3", 0.6186]], "relaxed_in": "r²SCAN", "starting_structure": "a calculated one, made by putting other elements into a structure from the Materials Project or the Crystallography Open Database and relaxing it with the learned potential PET-OMat"}, "values": {"band_gap_eV": 0.0, "band_gap_with_spin_orbit_eV": 0.0}, "ground_state": {"method": "r²SCAN", "program": "dft", "energy_above_hull_meV_per_atom": 64, "band_gap_eV": 0.0, "band_gap_with_spin_orbit_eV": 0.0, "magnetic_order": "none"}, "notes_on_the_results": {"notes": ["When HSE06 is made self-consistent with spin–orbit coupling, there is still no gap."]}, "run_times": {"this_property": ["HSE06 single point with band energies (12 atoms, 98 k-points, bands at 7 k-points): 34 s on 16 vCPUs (AMD EPYC).", "r²SCAN+SOC single point with band energies (12 atoms, 192 k-points, with a search for the band edges over many further k-points): 12 s on 16 vCPUs (AMD EPYC).", "HSE06+SOC single point with band energies (12 atoms, 98 k-points, bands at 2 k-points): 3.9 min on 32 vCPUs (AMD EPYC).", "Together these used 2.3 vCPU-hours."]}}